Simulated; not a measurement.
{"formula": "CaCuGeO4·H2O", "space_group": "P2_1/c", "property": "phonon spectrum", "method": {"name": "harmonic phonons by finite displacements in r²SCAN", "program": "The DFT code for the forces and phonopy 4.13 for the interpolation, with our own scripts for the force constants and sums", "known_error": "In our tests of r²SCAN on magnetic insulators, mostly with a U, the highest optical frequency at Γ, without any longitudinal shift, was typically 1% from the measured one and at worst 35% (17 crystals), and the entropy, which lacks the spins' part, up to 22% too low (4)."}, "notes": ["The force constants are from frozen waves at 8 distinct wavevectors, on a superlattice that is at least 10 Å across.", "Its magnetic state has less symmetry than its space group, as has any distortion that comes with it, which can split modes, and where it makes two kinds of one named point, the softer is listed.", "The LO–TO splitting is from Born charges and ε∞ found by perturbation theory with PBEsol+U, on the crystal as relaxed in PBEsol+U, with a U of 7 eV on Cu, so the longitudinal modes and the highest frequency are less sure than the rest.", "The optical frequencies at Γ are without the shift of the longitudinal modes.", "The sums over the modes are given whether or not the crystal survives to each temperature, and leave out anharmonicity, thermal expansion and the spins' part.", "An instability between the calculated wavevectors could be missed, as could a weak one to a uniform strain.", "The Debye temperature is that of a Debye spectrum with the same mean frequency, and can lie far from the usual one, which rests on the sound waves.", "The dispersion's lines are in the reciprocal axes of the conventional cell, and run from Γ up to the wave that doubles the primitive cell. A point with * is interpolated, which is least sure for the lowest branches, and can make a real mode imaginary. At ζ = 0 the longitudinal modes have their shift for that direction. Only the lowest and the highest modes are listed, and … stands for the rest.", "Wavevectors q are in the reciprocal axes of the conventional cell.", "The remaining notes are on the crystal's structure and ground state.", "r²SCAN can choose the wrong magnetic order, or give one to a crystal that really has none."], "caution": "The crystal's structure or ground state is in some doubt; see the notes after the results.", "structure": {"cell": {"a": 5.138, "b": 16.113, "c": 5.491, "beta": 102.44}, "sites": [["Ca", "4e", 0.1508, 0.1773, 0.3428], ["Cu", "2a", 0, 0, 0], ["Cu", "2d", 0.5, 0, 0.5], ["Ge", "4e", 0.4853, 0.1116, 0.9667], ["O", "4e", 0.138, 0.7085, 0.8699], ["O", "4e", 0.1642, 0.6053, 0.4692], ["O", "4e", 0.3394, 0.0487, 0.1725], ["O", "4e", 0.3422, 0.0865, 0.6563], ["O", "4e", 0.4001, 0.2115, 0.0433], ["H", "4e", 0.1367, 0.6677, 0.7359], ["H", "4e", 0.3189, 0.736, 0.9041]], "relaxed_in": "r²SCAN", "starting_structure": "a calculated one from the Materials Project"}, "values": {"has_imaginary_modes": false, "highest_frequency_cm-1": 3348, "optical_frequencies_at_gamma_cm-1": [69, 73, 73, 83, 96, 111, 112, 118, 133, 141, 151, 153, 154, 162, 167, 167, 168, 178, 188, 190, 190, 191, 197, 199, 205, 208, 210, 216, 219, 227, 230, 238, 240, 244, 244, 249, 249, 250, 258, 262, 267, 269, 269, 271, 278, 288, 297, 299, 300, 304, 312, 314, 322, 322, 322, 326, 331, 344, 352, 367, 369, 393, 401, 409, 414, 422, 424, 496, 498, 499, 504, 513, 514, 514, 515, 521, 559, 658, 670, 670, 673, 728, 732, 737, 737, 742, 756, 758, 759, 763, 765, 765, 766, 808, 822, 822, 834, 835, 838, 863, 864, 987, 987, 1032, 1044, 1660, 1660, 1696, 1698, 2849, 2849, 2853, 2879, 3318, 3328, 3329, 3336], "highest_longitudinal_frequency_at_gamma_cm-1": 3348, "frequencies_at_zone_boundary_cm-1": {"q = (0, 1/2, 0)": [37, 37, 38, 38, 59, 59, 104, 104, 109, 109, 117, 117, 145, 145, 160, 160, 164, 164, 172, 172, 177, 177, 190, 190, 195, 195, 206, 206, 213, 213, 215, 215, 232, 232, 236, 236, 243, 243, 249, 249, 254, 254, 265, 265, 277, 277, 283, 283, 292, 292, 296, 296, 311, 311, 319, 319, 325, 325, 332, 332, 349, 349, 367, 367, 397, 397, 412, 412, 424, 424, 498, 498, 503, 503, 514, 514, 514, 514, 560, 560, 670, 670, 673, 673, 732, 732, 737, 737, 756, 756, 759, 759, 763, 763, 766, 766, 822, 822, 834, 834, 838, 838, 863, 863, 987, 987, 1044, 1044, 1660, 1660, 1698, 1698, 2849, 2849, 2879, 2879, 3328, 3328, 3336, 3336], "q = (1/2, 0, 0)": [66, 80, 93, 96, 106, 106, 113, 119, 128, 128, 129, 138, 141, 141, 142, 150, 153, 154, 164, 167, 168, 176, 177, 180, 185, 193, 194, 208, 213, 214, 216, 220, 222, 230, 230, 234, 240, 245, 247, 253, 256, 258, 262, 264, 264, 269, 271, 279, 288, 291, 292, 299, 304, 308, 311, 317, 320, 326, 326, 340, 342, 342, 358, 374, 396, 403, 414, 416, 452, 462, 469, 482, 509, 515, 518, 522, 526, 532, 537, 542, 658, 660, 663, 664, 724, 732, 743, 750, 756, 756, 757, 760, 764, 766, 770, 773, 799, 799, 815, 817, 839, 842, 869, 870, 989, 989, 1027, 1028, 1662, 1663, 1700, 1701, 2842, 2843, 2903, 2904, 3317, 3320, 3324, 3325], "q = (0, 1/2, 1/2)": [69, 69, 99, 99, 105, 105, 118, 118, 121, 121, 132, 132, 140, 140, 150, 150, 154, 154, 167, 167, 188, 188, 189, 189, 197, 197, 208, 208, 214, 214, 219, 219, 233, 233, 237, 237, 239, 239, 248, 248, 257, 257, 259, 259, 276, 276, 280, 280, 285, 285, 299, 299, 304, 304, 305, 305, 317, 317, 337, 337, 358, 358, 362, 362, 409, 409, 415, 415, 447, 447, 470, 470, 505, 505, 518, 518, 518, 518, 527, 527, 665, 665, 684, 684, 731, 731, 736, 736, 752, 752, 756, 756, 768, 768, 772, 772, 810, 810, 820, 820, 861, 861, 862, 862, 1008, 1008, 1008, 1008, 1679, 1679, 1680, 1680, 2851, 2851, 2852, 2852, 3327, 3327, 3334, 3334], "q = (0, 0, 1/2)": [69, 69, 98, 98, 109, 109, 111, 111, 122, 122, 133, 133, 140, 140, 148, 148, 161, 161, 167, 167, 175, 175, 196, 196, 199, 199, 205, 205, 216, 216, 220, 220, 231, 231, 235, 236, 243, 243, 249, 249, 255, 255, 260, 260, 275, 275, 279, 279, 286, 286, 299, 299, 301, 301, 309, 309, 316, 316, 337, 337, 357, 357, 364, 364, 409, 409, 414, 414, 447, 447, 473, 473, 502, 502, 518, 518, 519, 519, 528, 528, 665, 665, 684, 684, 731, 731, 737, 737, 752, 752, 757, 757, 767, 767, 772, 772, 810, 810, 820, 820, 861, 861, 862, 862, 1007, 1008, 1008, 1008, 1679, 1679, 1680, 1680, 2850, 2851, 2852, 2853, 3327, 3327, 3334, 3334], "q = (1/2, 1/2, 0)": [73, 73, 92, 92, 107, 107, 121, 121, 127, 127, 134, 134, 136, 136, 143, 143, 157, 157, 160, 160, 173, 173, 184, 184, 188, 188, 200, 200, 212, 212, 220, 220, 225, 225, 232, 232, 243, 243, 249, 249, 256, 256, 267, 267, 267, 267, 272, 272, 287, 287, 300, 300, 306, 306, 312, 312, 325, 325, 330, 330, 342, 342, 367, 367, 399, 399, 415, 415, 462, 462, 469, 469, 516, 516, 518, 518, 530, 530, 539, 539, 659, 659, 663, 663, 727, 727, 750, 750, 752, 752, 760, 760, 764, 764, 772, 772, 799, 799, 816, 816, 841, 841, 869, 869, 989, 989, 1028, 1028, 1662, 1662, 1700, 1700, 2842, 2842, 2904, 2904, 3319, 3319, 3325, 3325], "q = (1/2, 1/2, 1/2)": [77, 77, 114, 114, 119, 119, 128, 128, 131, 131, 131, 131, 147, 147, 151, 151, 158, 158, 172, 172, 174, 174, 184, 184, 189, 189, 194, 194, 211, 211, 211, 211, 218, 218, 226, 226, 234, 234, 253, 253, 261, 261, 262, 262, 270, 270, 280, 280, 287, 287, 288, 288, 300, 300, 310, 310, 325, 325, 345, 345, 356, 356, 380, 380, 405, 405, 426, 426, 443, 443, 484, 484, 501, 501, 512, 512, 516, 516, 531, 531, 666, 666, 688, 688, 731, 731, 743, 743, 752, 752, 755, 755, 768, 768, 778, 778, 801, 801, 802, 802, 859, 859, 860, 860, 1009, 1009, 1009, 1009, 1684, 1684, 1684, 1684, 2864, 2864, 2864, 2864, 3325, 3325, 3328, 3328], "q = (1/2, 0, 1/2)": [77, 77, 114, 114, 117, 117, 130, 130, 131, 131, 133, 133, 145, 145, 154, 154, 159, 159, 166, 166, 172, 172, 188, 188, 191, 191, 194, 194, 211, 211, 213, 213, 215, 215, 229, 229, 232, 232, 255, 255, 256, 256, 267, 267, 268, 268, 279, 279, 287, 287, 291, 291, 296, 296, 311, 311, 324, 324, 343, 343, 360, 360, 377, 377, 406, 406, 426, 426, 444, 444, 484, 484, 502, 502, 511, 511, 516, 516, 531, 531, 666, 666, 688, 688, 731, 731, 743, 743, 752, 752, 755, 755, 767, 767, 778, 778, 801, 801, 802, 802, 859, 859, 860, 860, 1009, 1009, 1009, 1009, 1684, 1684, 1684, 1684, 2864, 2864, 2864, 2864, 3325, 3325, 3328, 3328]}, "dispersion_cm-1": {"(ζ, 0, 0)": {"ζ = 0": [0, 0, 0, 69, 73, 73, 83, 97, 111, 114, 118, 133, 142, 151, 154, 154, 162, "…", 2894, 3318, 3328, 3329, 3336], "ζ = 1/4*": [42, 57, 74, 79, 85, 85, 93, 114, 121, 126, 136, 136, 140, 141, 145, 149, 155, "…", 2900, 3318, 3325, 3326, 3327], "ζ = 1/2": [66, 79, 93, 96, 106, 106, 113, 119, 127, 128, 129, 138, 141, 141, 142, "…", 2904, 3317, 3320, 3324, 3325]}, "(0, ζ, 0)": {"ζ = 0": [0, 0, 0, 69, 73, 73, 83, 96, 112, 112, 118, 133, 141, 151, 153, 155, 162, "…", 2881, 3328, 3329, 3336, 3340], "ζ = 1/4*": [18, 19, 30, 55, 58, 83, 89, 96, 111, 112, 119, 126, 140, 152, 153, "…", 2880, 3328, 3328, 3336, 3338], "ζ = 1/2": [37, 37, 38, 38, 59, 59, 104, 104, 109, 109, 117, 117, 145, 145, 160, 160, 164, 164, 172, 172, 177, 177, 190, 190, 195, 195, 206, 206, 213, 213, "…", 1698, 1698, 2849, 2849, 2879, 2879, 3328, 3328, 3336, 3336]}, "(0, 0, ζ)": {"ζ = 0": [0, 0, 0, 69, 73, 73, 83, 96, 111, 112, 118, 133, 142, 151, 154, 154, 162, 167, "…", 2879, 3318, 3329, 3336, 3345], "ζ = 1/4*": [42, 49, 72, 80, 85, 89, 101, 116, 121, 125, 131, 132, 142, 145, 146, "…", 2863, 3320, 3330, 3332, 3341], "ζ = 1/2": [69, 69, 98, 98, 109, 109, 111, 111, 122, 122, 133, 133, 140, 140, 148, 148, 161, 161, 167, 167, 175, 175, 196, 196, 199, 199, 205, 205, 216, 216, "…", 2852, 2853, 3327, 3327, 3334, 3334]}}, "density_of_states": {"bin_width_cm-1": 200, "percent_of_modes": [22, 31, 13, 14, 8, 2, 0, 0, 3, 0, 0, 0, 0, 0, 3, 0, 3]}, "mean_frequency_cm-1": 630, "mean_frequency_by_element_cm-1": {"Ca": 228, "Cu": 218, "Ge": 294, "O": 444, "H": 1670}, "debye_temperature_of_the_mean_frequency_K": 1209, "widest_gap_cm-1": 1141, "branch_groups": [{"branches": 64, "range_cm-1": [0, 380], "kinetic_energy_percent": {"O": 49, "Ca": 18, "Cu": 17, "Ge": 15}}, {"branches": 16, "range_cm-1": [393, 563], "kinetic_energy_percent": {"O": 85}}, {"branches": 4, "range_cm-1": [657, 714], "kinetic_energy_percent": {"O": 86, "Ge": 12}}, {"branches": 12, "range_cm-1": [724, 778], "kinetic_energy_percent": {"O": 82, "Ge": 11}}, {"branches": 8, "range_cm-1": [798, 870], "kinetic_energy_percent": {"H": 87, "O": 12}}, {"branches": 4, "range_cm-1": [987, 1044], "kinetic_energy_percent": {"H": 95}}, {"branches": 4, "range_cm-1": [1660, 1701], "kinetic_energy_percent": {"H": 94}}, {"branches": 4, "range_cm-1": [2842, 2904], "kinetic_energy_percent": {"H": 93}}, {"branches": 4, "range_cm-1": [3317, 3348], "kinetic_energy_percent": {"H": 94}}], "zero_point_energy_meV_per_atom": 117.2, "vibrational_free_energy_meV_per_atom": {"50 K": 117, "100 K": 116, "200 K": 109, "298 K": 95, "600 K": 23, "1000 K": -123}, "vibrational_entropy_J_per_K_mol_atoms": {"50 K": 0.8, "100 K": 3.7, "200 K": 10.4, "298 K": 16.2, "600 K": 29.2, "1000 K": 40.2}, "isochoric_heat_capacity_J_per_K_mol_atoms": {"50 K": 2.1, "100 K": 6.7, "200 K": 12.7, "298 K": 16.1, "600 K": 20.6, "1000 K": 22.5}, "isochoric_specific_heat_at_298_K_J_per_g_K": 0.625, "mean_on_site_force_constant_N_per_m": {"Ca": 142, "Cu": 237, "Ge": 569, "O": 293, "H": 228}, "rms_displacement_along_one_axis_at_298_K_Å": {"Ca": 0.082, "Cu": 0.08, "Ge": 0.071, "O": 0.094, "H": 0.147}, "rms_displacement_along_one_axis_at_0_K_Å": {"Ca": 0.047, "Cu": 0.041, "Ge": 0.036, "O": 0.06, "H": 0.127}, "rms_displacement_by_axis_at_298_K_Å": {"Ca": {"a": 0.086, "b": 0.08, "c": 0.079}, "Cu": {"a": 0.083, "b": 0.075, "c": 0.082}, "Ge": {"a": 0.071, "b": 0.072, "c": 0.069}, "O": {"a": 0.095, "b": 0.091, "c": 0.096}, "H": {"a": 0.139, "b": 0.147, "c": 0.154}}}, "ground_state": {"method": "r²SCAN", "program": "dft", "energy_above_hull_meV_per_atom": 0, "magnetic_order": "antiferromagnetic"}, "notes_on_the_results": {"notes": ["The zone's boundary is listed only where a wave doubles the cell. The softest mode there has 32% of its kinetic energy on O, 28% on Ge, 24% on Cu and 16% on Ca.", "The forces are those of its calculated antiferromagnetic order at 0 K.", "The remaining notes are on the crystal's structure and ground state.", "Without a U, the gap in r²SCAN of a compound with moments on an open d shell can be several times too narrow."]}, "run_times": {"this_property": ["r²SCAN single point, 543 runs (spin-polarised): from 27 s (80 atoms, 32 k-points) to 11 min (160 atoms, 16 k-points) on 16 vCPUs, summing to 28 h.", "PBEsol+U single point, 3 runs (80 atoms, spin-polarised): from 24 s (12 k-points) to 2.4 min (48 k-points) on 16 vCPUs (Intel Xeon), summing to 3.5 min.", "PBEsol+U search for the lowest filling of the orbitals (80 atoms, 4 k-points, spin-polarised, light settings): 6.1 min on 4 vCPUs (Intel Xeon).", "PBEsol+U relaxation (80 atoms, 12 k-points, spin-polarised, 6 steps): 67 s on 16 vCPUs (Intel Xeon).", "PBEsol+U single point with band energies, 3 runs (80 atoms, 48 k-points, spin-polarised): from 87 s (bands at 36 k-points) to 3.5 min (bands at 15 k-points) on 16 vCPUs, summing to 6.6 min.", "PBEsol+U DFPT permittivity and Born charges with their ground state (80 atoms, 24 k-points, further k-points of its own for the field's response, spin-polarised): 5.9 min on 16 vCPUs (Intel Xeon).", "phonopy, phonon spectrum and thermal properties from given force constants (40 atoms): 27 s on 4 vCPUs (Intel Xeon).", "phonopy, phonon density of states from given force constants (40 atoms): 3 s on 4 vCPUs (Intel Xeon).", "phonopy, phonon dispersion from given force constants (40 atoms): 3 s on 4 vCPUs (Intel Xeon).", "Together these used 453 vCPU-hours."]}}